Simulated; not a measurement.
{"what": "The passage of one Co atom through monolayer 1H-MoSe₂ with two Se vacancies, one in each face and as close as they can be.", "series": ["Metals through monolayer 1H-MoSe₂ with two Se vacancies, one in each face and as close as they can be (the metal changes)", "Co through openings in monolayer 1H-MoSe₂ (the opening changes)", "Co through sheets with two chalcogen vacancies, one in each face and as close as they can be (the sheet changes)"], "method": "Plane-wave PAW DFT in our DFT code, with a smooth cutoff about 510 eV, Gaussian smearing of 0.01 eV, a dipole correction and a search for lower electronic states at each minimum and top. Structures, and every value that names no other method, are from r²SCAN+rVV10 on Γ alone, at its own lattice constant. The values of HSE06+rVV10, rev-vdW-DF2, RPBE are single points at those structures, and not their own minima or saddles. HSE06's rVV10 has our DFT code's own fitted damping. RPBE has no dispersion. Each value under energies includes the change that r²SCAN+rVV10 gave on a Γ-centred 3×3 k-mesh. The periodic cell is neutral, with one guest, and the sheet free-standing, with no substrate, metal film or field. Energies are static, with no zero-point or thermal terms, and with collinear spin and no spin–orbit coupling.", "search": "The learned potential PET-MAD-S 1.6 proposed the structures: it dropped the atom on up to ten spots of each face (or of one, where they're alike) and put it at 16 random places in the sheet, all within 2.5 Å of the defect's middle, and relaxed 13 ways through, of which 1 had its minima relaxed in DFT. The minima and tops given here were then relaxed in r²SCAN+rVV10, with every atom free and the cell fixed, the tops by a climbing elastic band. The atom was also dropped into the widest channel, and straight over the potential's best landing, in r²SCAN+rVV10 itself. The path is the lowest over all those hops, which may be joined through copies by symmetry. Hops that looked far lower than the highest weren't climbed. No path was tried on which the atom stays behind in place of one of the sheet's, so a lower route may exist.", "lab_check": "The barriers are unchecked, as we found no measured one for a metal's passage through a known opening. Against related measurements, mostly on supported sheets or bulk crystals, r²SCAN+rVV10 missed two of our marks. Taking a top under the free atom's energy plus 0.3 eV as passable, it gave 4 of 5 reported outcomes (3 of them inferred with DFT's help), but not the only one that was blocked, Au at bilayer silica. For K on graphene it gave a binding 46% (0.46 eV) stronger, and a height just over 7% lower, than those on graphite, against marks of 25% and 7%. It met our marks on 6 bond lengths in graphene's holes (1.2% off on average; 4 are EXAFS fits of N-doped carbon powders) and on adatoms' sites and magnetism (5 of 6 right, but not Co's site).", "known_errors": "The search can miss a lower path or minimum. A second one, with other random starts and twice the effort, moved 5 of 58 random cases' barriers by over 0.1 eV: one down by 0.4 eV (53%), and four up by 8 to 14%. Another learned potential led DFT to a barrier over 0.1 eV lower in 2 of 27 (by 4 to 5%), and to such a deeper minimum in 1 of 28 (by 7% of its binding). Cells about twice as large moved 10 barriers by 0.05 eV on average (1.5% of their mean, but 45% of the smallest), and their binding energies by up to 7%, though the cases that depend most on the k-mesh weren't among them. In 4 cases VASP, on the same structures, differed by up to 0.02 eV in the barrier (at most 8%) and up to 0.13 eV in the binding energy (29% of that one).", "definitions": "A minimum counts if the guest has pulled none of the sheet's atoms from its place and lies within 3.3 Å of the defect's axis, or else only where no other was found. A landing is the lowest such one that an atom dropped from that side relaxed into, which can lie within the sheet, or at which the proposed paths stopped at over 2.2 Å from the middle on that side, if the way from there has the same top. A barrier is the path's top over that landing, so it leaves out the energy to get away again afterwards. The binding energy is the free atom's and the empty sheet's, less that of the deepest minimum that counts, which needn't lie on the path. A height is over the sheet's middle plane, as that lies about the atom. The solid metal is hcp Co.", "empty_sheet": {"cell": "Mo27Se52", "unstrained_lattice_constant_A": 3.304, "faces_are_alike": true, "widest_straight_channel_radius_to_the_nuclei_A": 1.78, "cell_moment_muB": {"r²SCAN+rVV10": 0.0, "HSE06+rVV10": 0.0, "rev-vdW-DF2": 0.0, "RPBE": 0.0}, "highest_filled_and_lowest_empty_level_from_the_upper_vacuum_eV": {"r²SCAN+rVV10": [-5.6, -4.43], "HSE06+rVV10": [-5.84, -4.25]}, "about": "This is the lowest form that was found from starts near the plain cut. One whose atoms have hopped to other sites could be lower.", "largest_move_as_the_opening_relaxed_A": 0.28}, "free_atom_moment_muB": {"r²SCAN+rVV10": 3.0, "HSE06+rVV10": 3.0, "rev-vdW-DF2": 3.0, "RPBE": 3.0}, "outcome": "In r²SCAN+rVV10 the cell's moment is 3 μB at the upper landing and 1 at the top, so the barrier assumes that the spin changes freely on the way. In r²SCAN+rVV10 the opening holds the atom 1.5 eV more tightly than the perfect sheet does, so getting away costs more than passing.", "energies": {"barrier_from_above_eV": {"r²SCAN+rVV10": 1.26, "HSE06+rVV10": 1.94, "rev-vdW-DF2": 0.71, "RPBE": 1.11}, "binding_energy_eV": {"r²SCAN+rVV10": 3.5, "HSE06+rVV10": 3.15, "rev-vdW-DF2": 3.49, "RPBE": 2.73}, "top_over_the_free_atom_eV": {"r²SCAN+rVV10": -2.25, "HSE06+rVV10": -1.21, "rev-vdW-DF2": -2.78, "RPBE": -1.63}, "deepest_minimum_over_the_solid_metal_eV": {"r²SCAN+rVV10": 1.39}, "top_over_the_solid_metal_eV": {"r²SCAN+rVV10": 2.65}, "deepest_minimum_over_an_adatom_on_the_perfect_sheet_eV": {"r²SCAN+rVV10": -1.5, "HSE06+rVV10": -2.03, "rev-vdW-DF2": -1.16, "RPBE": -1.15}, "top_over_an_adatom_on_the_perfect_sheet_eV": {"r²SCAN+rVV10": -0.24, "HSE06+rVV10": -0.09, "rev-vdW-DF2": -0.45, "RPBE": -0.05}}, "agreement": {"barrier_from_above": "The 4 functionals span 1.23 eV (98% of r²SCAN+rVV10's value), and agree on the sign.", "binding_energy": "The 4 functionals span 0.77 eV (22% of r²SCAN+rVV10's value), and agree on the sign.", "top_over_the_free_atom": "The 4 functionals span 1.57 eV (70% of r²SCAN+rVV10's value), and agree on the sign."}, "rates": {"about": "log₁₀ of the passages a second of an atom at the upper landing, by Arrhenius's law with an assumed, and not calculated, attempt frequency of 10¹³ per second. It leaves out getting away on the far side, and the atom's leaving by easier ways.", "at_100_C": {"r²SCAN+rVV10": -4.0, "HSE06+rVV10": -13.2, "rev-vdW-DF2": 3.4, "RPBE": -2.0, "spread_in_decades": 16.6}, "at_400_C": {"r²SCAN+rVV10": 3.6, "HSE06+rVV10": -1.5, "rev-vdW-DF2": 7.7, "RPBE": 4.7, "spread_in_decades": 9.2}}, "landing_from_above": {"height_A": 1.87, "nearest_neighbours_A": {"Mo": [2.53, 2.53, 2.59]}, "guest_hirshfeld_moment_muB": 2.06, "guest_bader_charge_e": 0.24, "largest_move_of_a_sheet_atom_A": 0.16, "cell_moment_muB": {"r²SCAN+rVV10": 3.0, "HSE06+rVV10": 3.0, "rev-vdW-DF2": 1.0, "RPBE": 1.0}, "highest_filled_and_lowest_empty_level_from_the_upper_vacuum_eV": {"r²SCAN+rVV10": [-4.8, -4.23], "HSE06+rVV10": [-5.2, -4.02]}}, "top_of_the_path": {"height_A": 0.0, "nearest_neighbours_A": {"Mo": [2.19, 2.19, 2.19]}, "guest_hirshfeld_moment_muB": 1.23, "guest_bader_charge_e": -0.37, "sheet_bonds_opened": ["Mo–Mo from 2.82 to 3.79 Å", "Mo–Mo from 2.82 to 3.79 Å", "Mo–Mo from 2.82 to 3.79 Å"], "largest_move_of_a_sheet_atom_A": 0.56, "cell_moment_muB": {"r²SCAN+rVV10": 1.0, "HSE06+rVV10": 1.0, "rev-vdW-DF2": 1.0, "RPBE": 1.0}, "highest_filled_and_lowest_empty_level_from_the_upper_vacuum_eV": {"r²SCAN+rVV10": [-5.32, -4.76], "HSE06+rVV10": [-5.58, -4.53]}, "energy_of_bending_the_sheet_alone_eV": 2.6}, "path": {"about": "From above to below, in r²SCAN+rVV10, without the finer mesh. Energies count from the landing from above, and the images' include the smearing's entropy.", "steps": [{"minimum_eV": 0.0, "height_A": 1.87, "nearest_neighbours_A": {"Mo": [2.53, 2.53, 2.59]}}, {"hop": "climbed", "top_eV": 1.28, "images_height_A": [1.87, 1.51, 0.72, 0.0, -0.65, -1.4, -1.87], "images_eV": [0.0, 0.4, 0.95, 1.28, 0.94, 0.48, 0.0], "images_cell_moment_muB": [3.0, 3.0, 1.0, 1.0, 1.0, 1.0, 3.0]}, {"minimum_eV": 0.0, "height_A": -1.87, "nearest_neighbours_A": {"Mo": [2.53, 2.53, 2.59]}}], "crosses_this_far_from_the_axis_A": 0.0}, "structures": {"about": "Cartesian positions in Å, from r²SCAN+rVV10, of the guest and of 24 of the sheet's atoms about its way.", "cell": [[14.866, 8.583, 0.0], [-14.866, 8.583, 0.0], [0.0, 0.0, 17.0]], "empty": ["Mo 3.24 -1.87 0.00", "Mo 1.41 0.81 0.00", "Se 3.15 0.02 1.65", "Se 3.15 0.02 -1.65", "Mo 4.89 0.96 0.00", "Mo -1.41 0.81 0.00", "Mo -3.28 3.76 0.00", "Se -1.59 2.72 1.65", "Se -1.59 2.72 -1.65", "Mo 0.00 3.74 0.00", "Se 1.59 2.72 1.65", "Se 1.59 2.72 -1.65", "Mo 3.28 3.76 0.00", "Mo -1.62 -4.72 0.00", "Mo -3.24 -1.87 0.00", "Se -1.56 -2.74 1.65", "Se -1.56 -2.74 -1.65", "Mo 1.62 -4.72 0.00", "Mo 0.00 -1.63 0.00", "Se 1.56 -2.74 1.65", "Se 1.56 -2.74 -1.65", "Mo -4.89 0.96 0.00", "Se -3.15 0.02 1.65", "Se -3.15 0.02 -1.65"], "landing_from_above": ["Co -0.16 -0.10 1.87", "Mo 3.27 -1.91 0.00", "Mo 1.41 0.81 0.02", "Se 3.16 -0.01 1.66", "Se 3.15 -0.01 -1.64", "Mo 4.88 0.95 0.01", "Mo -1.48 0.96 -0.02", "Mo -3.29 3.80 -0.01", "Se -1.63 2.81 1.66", "Se -1.62 2.82 -1.68", "Mo -0.02 3.78 0.00", "Se 1.57 2.74 1.66", "Se 1.57 2.73 -1.64", "Mo 3.26 3.76 0.01", "Mo -1.62 -4.72 0.00", "Mo -3.25 -1.88 0.00", "Se -1.56 -2.74 1.65", "Se -1.57 -2.77 -1.65", "Mo 1.65 -4.75 -0.01", "Mo 0.09 -1.76 -0.02", "Se 1.62 -2.82 1.66", "Se 1.64 -2.81 -1.69", "Mo -4.90 0.96 0.00", "Se -3.15 0.02 1.65", "Se -3.18 0.02 -1.65"], "top_of_the_path": ["Co 0.00 0.00 0.00", "Mo 3.23 -1.86 0.00", "Mo 1.90 1.09 0.00", "Se 3.33 0.01 1.71", "Se 3.33 0.01 -1.71", "Mo 5.00 0.93 0.00", "Mo -1.90 1.09 0.00", "Mo -3.30 3.86 0.00", "Se -1.67 2.88 1.71", "Se -1.67 2.88 -1.71", "Mo 0.00 3.72 0.00", "Se 1.67 2.88 1.71", "Se 1.67 2.88 -1.71", "Mo 3.30 3.86 0.00", "Mo -1.69 -4.79 0.00", "Mo -3.23 -1.86 0.00", "Se -1.66 -2.89 1.71", "Se -1.66 -2.89 -1.71", "Mo 1.69 -4.79 0.00", "Mo 0.00 -2.19 0.00", "Se 1.66 -2.89 1.71", "Se 1.66 -2.89 -1.71", "Mo -5.00 0.93 0.00", "Se -3.33 0.01 1.71", "Se -3.33 0.01 -1.71"]}, "run_times": ["relaxation with r²SCAN+rVV10 in our DFT code (3 atoms): 7 s on 8 vCPUs (AMD EPYC).", "starting structures, relaxed by the learned potential PET-MAD-S 1.6 (79 atoms): 41 s on 4 vCPUs (AMD EPYC).", "r²SCAN+rVV10 relaxations in our DFT code, with searches for lower electronic states, 19 runs (79 to 80 atoms): 153 to 2,744 s each on 16 vCPUs (AMD EPYC, Intel Xeon).", "a search for resting places and paths, by the learned potential PET-MAD-S 1.6 (80 atoms): 974 s on 8 vCPUs (AMD EPYC).", "r²SCAN+rVV10 climbing elastic band in our DFT code, with a search for lower electronic states at its top (80 atoms): 3,601 s on 16 vCPUs (AMD EPYC).", "single points in our DFT code, with searches for lower electronic states, by r²SCAN+rVV10, rev-vdW-DF2, RPBE, 4 runs (1 to 80 atoms): 174 to 1,914 s each on 16 vCPUs (AMD EPYC).", "HSE06+rVV10 single point in our DFT code, started from r²SCAN+rVV10's, with searches for lower electronic states, 4 runs (1 to 80 atoms): 36 to 89 s each on one H200.", "single points in our DFT code, with searches for lower electronic states, by r²SCAN+rVV10 (79 atoms): 1,086 s on 16 vCPUs (AMD EPYC).", "r²SCAN+rVV10 relaxation of the solid metal in our DFT code (2 atoms): 12 s on 8 vCPUs (AMD EPYC)."]}